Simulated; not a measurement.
{"formula": "LaNiSb2", "space_group": "P4/nmm", "property": "plasma frequency and Fermi velocity", "method": {"name": "r²SCAN", "program": "The DFT code and BoltzTraP2 26.3.1", "known_error": "In our tests on 28 metals, its plasma frequencies missed the measured ones by 13% in the median and were mostly too high, most of all in the magnets Fe and FeSn, at 1.7 and 2.6 times the measured."}, "notes": ["BoltzTraP2 interpolated the bands from 1680 irreducible k-points. The sums over the Fermi surface are at 300 K, without spin–orbit coupling. The plasma frequency is Drude's, unscreened. All electrons are taken to have one mean free path λ, which isn't calculated. Correlations that make electrons heavier are left out."], "structure": {"origin_choice": 2, "cell": {"a": 4.422, "c": 10.087}, "sites": [["La", "2c", 0.25, 0.25, 0.2426], ["Ni", "2a", 0.75, 0.25, 0], ["Sb", "2b", 0.75, 0.25, 0.5], ["Sb", "2c", 0.25, 0.25, 0.8764]], "relaxed_in": "r²SCAN", "starting_structure": "a calculated one from the Materials Project"}, "values": {"plasma_frequency_eV": 3.67, "rms_fermi_velocity_1e5_m_per_s": 4.4, "resistivity_times_mean_free_path_1e-16_ohm_m2": 18.2, "lowest_plasma_frequency_eV": 1.66, "highest_plasma_frequency_eV": 4.34, "resistivity_times_mean_free_path_along_best_axis_1e-16_ohm_m2": 13.4, "resistivity_times_mean_free_path_along_worst_axis_1e-16_ohm_m2": 65.1}, "ground_state": {"method": "r²SCAN", "program": "dft", "energy_above_hull_meV_per_atom": 43, "magnetic_order": "none"}, "notes_on_the_results": {"notes": ["The plasma frequency is 4.34 eV in the ab plane and 1.66 along c, with a root mean square of 3.67.", "The resistivity times λ is 13.4 × 10⁻¹⁶ Ω m² in the ab plane and 65.1 along c, with a harmonic mean of 18.2."]}, "run_times": {"this_property": ["r²SCAN single point with band energies, 2 runs (8 atoms, 256 k-points): 24 s (bands at 50 k-points) and 32 s (bands at 115 k-points) on 4 vCPUs (Intel Xeon).", "r²SCAN single point with band energies, 7 runs (8 atoms, 256 k-points): from 11 s (bands at 320 k-points) to 51 s (bands at 1,680 k-points) on 16 vCPUs, summing to 2.3 min.", "BoltzTraP2, band interpolation and Boltzmann transport, 5 runs (8 atoms, 6 bands): from 4 s (50 irreducible k-points) to 21 s (1,680 irreducible k-points) on 4 vCPUs (Intel Xeon), summing to 42 s.", "Together these used 44 vCPU-minutes."]}}